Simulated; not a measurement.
{"formula": "Ni4Ta2O9", "space_group": "P-3c1", "property": "refractive index and optical absorption", "method": {"name": "r²SCAN+U by independent particles, moved to HSE06's gap, without excitons, local fields, phonons or spin–orbit coupling", "program": "dft", "known_error": "We have no test on magnets, and in our tests on 54 other crystals with direct gaps over 1.2 eV, it missed the refractive index measured below the gap by 3% on average."}, "notes": ["In a magnet one shift for all transitions is crude, and those within an ion's own shell, which colour many such crystals, are missing.", "Spin–orbit coupling, which is left out, narrows the band gap by an estimated 0.07 eV, and may move the onsets by as much.", "The onsets share the error of HSE06's gap. In our tests on 44 magnetic insulators of 3d metals, HSE06 missed the measured gap, mostly an edge of absorption, by 0.7 eV on average, and was usually too wide.", "Coordinates of k are in the reciprocal axes of the conventional cell.", "The remaining notes are on the crystal's structure and ground state.", "In our tests on oxides of divalent Mn or Ni, the gap in r²SCAN with a U was mostly too narrow, by up to 1.8 eV.", "r²SCAN+U can choose the wrong magnetic order, or give one to a crystal that really has none."], "structure": {"cell": {"a": 5.105, "c": 14.093}, "sites": [["Ni", "4d", "1/3", "2/3", 0.0121], ["Ni", "4d", "1/3", "2/3", 0.3139], ["Ta", "4c", 0, 0, 0.1433], ["O", "6f", 0.2907, 0, 0.25], ["O", "12g", 0.0228, 0.3458, 0.9161]], "relaxed_in": "r²SCAN+U (U = 2.4 eV on Ni)", "starting_structure": "a calculated one from the Alexandria database"}, "values": {"refractive_index_at_long_wavelengths": 2.12, "electronic_permittivity": 4.48, "refractive_index_at_589_nm": 2.17, "refractive_index_at_589_nm_by_polarisation": {"across c": 2.19, "along c": 2.13}, "birefringence_at_long_wavelengths": 0.051, "birefringence_at_589_nm": 0.056, "abbe_number": 31, "onset_of_direct_absorption_at_1_per_μm_eV": 4.76, "onset_above_band_gap_eV": 0.1, "onset_of_direct_absorption_at_10_per_μm_eV": 4.97, "direct_absorption_at_589_nm_per_μm": 0, "efficiency_of_an_ideal_solar_cell_0.5_μm_thick_by_direct_absorption_percent": 0.0}, "ground_state": {"method": "r²SCAN+U", "program": "dft", "energy_above_hull_meV_per_atom": 17, "magnetic_order": "antiferromagnetic"}, "notes_on_the_results": {"notes": ["Every transition is moved up by 1.10 eV, which makes the least direct gap 4.76 eV, as in HSE06. The band gap in HSE06 is 4.67 eV, and without phonons nothing is absorbed between the two.", "The transition across r²SCAN+U's least direct gap, at a point near k = (0.37, 0.25, 0), is weak: its Kane energy 2|p|²/m is 0.09 eV, as a mean over polarisations (0.13 across c and 0.00 along c). The first transition at that point whose mean Kane energy is 1 eV or more lies 1.83 eV higher.", "The polarisations' onsets lie close together: their spread, from where one reaches 1 per μm to where all do, is 0.01 eV.", "Up to 12 eV, the mean ε₂, smoothed by 0.1 eV, has peaks of 3.0 at 5.4 eV, 5.6 at 6.7 eV and 4.2 at 10.6 eV."]}, "run_times": {"this_property": ["HSE06 single point with band energies (30 atoms, 36 k-points, bands at 4 k-points, spin-polarised): 3.3 min on 16 vCPUs (AMD EPYC).", "r²SCAN+U single point with independent-particle optics, 2 runs (30 atoms, 144 k-points, spin-polarised): 19 min (1 k-point for the optics, 107 empty bands) and 66 min (136 empty bands, k·p interpolation between the k-points) on 4 vCPUs.", "Together these used 6.5 vCPU-hours."]}}